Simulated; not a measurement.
{"formula": "V3Ni12Zn", "space_group": "P4/mmm", "property": "relaxed structure and formation energy", "method": {"name": "r²SCAN", "program": "dft", "known_error": "On magnetic metals in our tests, it missed measured formation enthalpies by 0.08 eV per atom and volumes by 2% on average. Its competing phases and elements may have used any of our builds. Put on one zero, their energies agreed within 0.13 meV per atom in nine of ten, but about one magnetic run in fifty ended in another state."}, "notes": ["A learned potential took the relaxation's first steps, and DFT finished it. No distortion of lower symmetry was looked for, except any that an order of spins or orbitals brings, so the crystal may be unstable against one.", "The hull is built from a list of measured and predicted phases of these elements, in the same method. Most of those were relaxed by a learned potential and then loosely by DFT, which in a few left the potential's cell as it was.", "In our tests the cohesive energies of 22 transition metals missed by 0.4 eV per atom on average, and a compound carries its elements' errors in proportion.", "The states at the Fermi level are averaged over about 0.1 eV.", "A label such as V1 counts that element's sites, in the structure's order.", "The formation energy is relative to bcc V, ferromagnetic fcc Ni and hcp Zn.", "Our list of phases has no other structure of this formula, so none was compared.", "r²SCAN can give a metal moments that are too large, or that the real one lacks, and can choose the wrong order."], "structure": {"cell": {"a": 3.522, "c": 14.071}, "sites": [["V", "1a", 0, 0, 0], ["V", "2g", 0, 0, 0.255], ["Ni", "1c", 0.5, 0.5, 0], ["Ni", "1d", 0.5, 0.5, 0.5], ["Ni", "2h", 0.5, 0.5, 0.2481], ["Ni", "4i", 0, 0.5, 0.1256], ["Ni", "4i", 0, 0.5, 0.3714], ["Zn", "1b", 0, 0, 0.5]], "relaxed_in": "r²SCAN", "before_relaxation": {"source": "a calculated one from the Alexandria database", "space_group": "P4/mmm", "cell": {"a": 3.561, "c": 14.255}, "sites": [["V", "1a", 0, 0, 0], ["V", "2g", 0, 0, 0.2547], ["Ni", "1c", 0.5, 0.5, 0], ["Ni", "1d", 0.5, 0.5, 0.5], ["Ni", "2h", 0.5, 0.5, 0.2477], ["Ni", "4i", 0, 0.5, 0.1247], ["Ni", "4i", 0, 0.5, 0.3708], ["Zn", "1b", 0, 0, 0.5]]}}, "values": {"formation_energy_eV_per_atom": -0.19, "energy_above_hull_meV_per_atom": 24, "cohesive_energy_eV_per_atom": 4.65, "band_gap_eV": 0.0, "states_at_fermi_level_per_eV_per_atom": 0.62, "unenhanced_sommerfeld_coefficient_mJ_per_K2_per_mol_of_atoms": 1.46, "density_g_per_cm3": 8.78, "volume_Å3_per_atom": 10.91, "magnetic_order": "antiferromagnetic", "kind_of_order_is_decided_in_this_method": true, "net_moment_μB_per_formula_unit": 0.0, "dimensions_of_bonding": 3, "is_polar": false, "nearest_neighbours_Å": {"V–Ni": 2.4, "Ni–Ni": 2.46, "Ni–Zn": 2.49}, "neighbours": {"V1 and V2": "12 Ni at 2.40 to 2.53 Å [cuboctahedron]", "Ni1 and Ni4": "4 V at 2.49 to 2.53 Å and 8 Ni at 2.46 to 2.50 Å [cuboctahedron]", "Ni2": "4 Zn at 2.49 Å and 8 Ni at 2.53 Å [cuboctahedron]", "Ni3": "8 Ni (4 at 2.46 and 4 at 2.47 Å) and 4 V at 2.49 Å [cuboctahedron]", "Ni5": "2 V at 2.40 Å, 8 Ni (2 at 2.47, 4 at 2.49 and 2 at 2.53 Å) and 2 Zn at 2.53 Å [cuboctahedron]", "Zn": "12 Ni (4 at 2.49 and 8 at 2.53 Å) [cuboctahedron]"}, "shortest_distances_of_other_pairs_Å": {"V–Zn": 3.45, "V–V": 3.52, "Zn–Zn": 3.52}, "lowest_mixture_of_other_formulas": [{"formula": "VNi3", "space_group": "I4/mmm", "share_of_atoms": 0.5, "formation_energy_eV_per_atom": -0.223, "structure_is_from": "the Materials Project"}, {"formula": "VNi6Zn", "space_group": "P4/mmm", "share_of_atoms": 0.5, "formation_energy_eV_per_atom": -0.205, "structure_is_from": "Alexandria"}], "energy_above_that_mixture_meV_per_atom": 24}, "run_times": {"relaxation_and_ground_state": ["The learned potential PET-OMat, first guess at the structure, which DFT may not use (16 atoms): 9 s on 4 vCPUs (Intel Xeon).", "r²SCAN single point, 3 runs (16 atoms): from 18 s (50 k-points, spin-polarised) to 42 s (256 k-points, spin-polarised, light settings) on 4 vCPUs (Intel Xeon), summing to 85 s.", "r²SCAN single point, 8 runs (spin-polarised): from 13 s (32 atoms, 128 k-points, light settings) to 1.9 min (64 atoms, 64 k-points, light settings) on 16 vCPUs, summing to 5.5 min.", "r²SCAN relaxation (16 atoms, 256 k-points, spin-polarised, 6 steps): 27 s on 16 vCPUs (Intel Xeon).", "r²SCAN single point with band energies (32 atoms, 588 k-points, bands at 85 k-points, spin-polarised): 1.7 min on 16 vCPUs (AMD EPYC).", "Together these used 2.1 vCPU-hours."]}}